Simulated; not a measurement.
{"formula": "Rb2Hg2SnBr8", "space_group": "C2/m", "property": "orbital make-up of the electronic states", "method": {"name": "r²SCAN+rVV10, with Löwdin's projections of the states", "program": "our DFT code", "known_error": "In our tests on 61 crystals, our DFT code and VASP agreed within 0.05 eV on a centre and 1 point on a share nine times in ten, but another choice of orbitals often changes a share by 10 to 60% of itself, and typically moves a centre by 0.1 eV, or by 0.3 for an early metal's d and 0.7 for a metal's p."}, "notes": ["Our DFT code projects the states on free atoms' orbitals, made orthogonal by Löwdin's method, and our own script averages over energy, so counts and shares are approximate.", "A shell's centre is the mean energy of the middle 80% of its filled states, over all its element's atoms, and its marks are the means around their 10% and 90% points. Its count includes its share of the bonds, so a formally empty shell has one too.", "Energies are from the valence-band top, and states are counted down to −17 eV. A shell may have gaps between its marks, so its centre is a mean and needn't be a level. Weight in a distant band can pull a mark far out, and the centre too.", "The shares of the highest filled and the lowest empty state are means over any states that are degenerate with them. Those within 0.3 eV can differ, since a flatter band nearby can outweigh that state.", "These states are calculated without spin–orbit coupling, which would split Br 4p, Hg 5d, Rb 4p and Sn 5p.", "The remaining notes are on the crystal's structure and ground state.", "The gap of a halide in r²SCAN+rVV10 is typically 25 to 35% too narrow, by our tests."], "caution": "Some of these results are doubtful; see the notes after them.", "structure": {"cell": {"a": 12.003, "b": 7.66, "c": 9.76, "beta": 104.41}, "sites": [["Rb", "4i", 0.4112, 0, 0.1713], ["Hg", "4i", 0.1468, 0, 0.3815], ["Sn", "2a", 0, 0, 0], ["Br", "4i", 0.0676, 0, 0.7056], ["Br", "4i", 0.3534, 0, 0.502], ["Br", "8j", 0.1619, 0.2586, 0.1483]], "relaxed_in": "r²SCAN+rVV10", "starting_structure": "a calculated one, made by putting other elements into a structure from the Materials Project or the Crystallography Open Database and relaxing it with the learned potential PET-OMat"}, "values": {"filled_shells": {"Rb 4p": {"electrons_per_atom": 6.0, "centre_eV": -10.4, "lower_mark_eV": -10.5, "upper_mark_eV": -10.3}, "Hg 5d": {"electrons_per_atom": 9.9, "centre_eV": -6.93, "lower_mark_eV": -7.6, "upper_mark_eV": -5.9}, "Sn 5s": {"electrons_per_atom": 2.0, "centre_eV": -5.12, "lower_mark_eV": -7.8, "upper_mark_eV": -0.2}, "Sn 5p": {"electrons_per_atom": 1.5, "centre_eV": null, "lower_mark_eV": null, "upper_mark_eV": -2.5}, "Br 4p": {"electrons_per_atom": 5.5, "centre_eV": -2.49, "lower_mark_eV": -4.5, "upper_mark_eV": -1.4}}, "shares_within_0.3_eV_of_the_valence_band_top_percent": {"Br 4p": 72, "Sn 5s": 25, "the rest": 2}, "shares_within_0.3_eV_of_the_conduction_band_bottom_percent": {"Br 4p": 38, "Sn 5p": 4, "Hg 5d": 3, "the rest": 55}, "shares_of_the_highest_filled_state_percent": {"Br 4p": 73, "Sn 5s": 26, "the rest": 1}, "shares_of_the_lowest_empty_state_percent": {"Br 4p": 37, "Hg 5d": 3, "Sn 5s": 3, "the rest": 57}}, "ground_state": {"method": "r²SCAN+rVV10", "program": "our DFT code", "energy_above_hull_meV_per_atom": 83, "magnetic_order": "none"}, "notes_on_the_results": {"notes": ["Part of Sn 5p lies far down, among the s bands, which pull its lower mark down to −14.5 eV, and can pull its centre too, which comes out at −4.52 eV, so neither is given as a value.", "The highest energy at which Rb 4p holds most of the states is −10.31 eV, and the next band begins 2.55 eV above that.", "The rest of the states lies in shells that aren't named, such as most elements' outer s, or in no orbital, as between the atoms. At the conduction-band bottom it is so large that the named shells are a poor description. Most metals' empty p shells aren't projected on, so their neighbours' counts and shares take in part of that weight.", "The remaining notes are on the crystal's structure and ground state.", "The crystal's relaxation moved far from the starting structure."]}, "run_times": {"this_property": ["Our DFT code, r²SCAN+rVV10 single point with density of states (13 atoms, 48 k-points, 486-point k-mesh for the density of states): 20 s on 16 vCPUs (AMD EPYC)."]}}